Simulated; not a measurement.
{"formula": "Rb2CdSnCl6", "space_group": "R-3", "property": "effective masses", "method": {"name": "r²SCAN+rVV10 without spin–orbit coupling or phonons, as the bare bands' conductivity masses, averaged over each edge's carriers at 300 K", "program": "The DFT code and BoltzTraP2 26.3.1", "known_error": "In our tests against HSE06 with spin–orbit coupling, r²SCAN's mean masses were 8% off for the electrons of 12 semiconductors and 13% off for the holes of nine, which were mostly too light."}, "notes": ["A carrier's mass is the harmonic mean over directions.", "The distance to the next band is the least at one k-point, among the states within 0.1 eV of the edge.", "Spin–orbit coupling on its heavy atoms can change the masses markedly.", "Coordinates of k are in the reciprocal axes of the conventional cell.", "The remaining notes are on the crystal's structure and ground state.", "The gap of a halide in r²SCAN+rVV10 is typically 25 to 35% too narrow, by our tests."], "values": {"electron_mass_mₑ": 0.41, "electron_masses_by_direction_mₑ": {"in the ab plane": 0.4, "along c": 0.45}, "electron_density_of_states_mass_mₑ": 0.85, "effective_density_of_conduction_states_at_300_K_per_cm3": 2e+19, "conduction_bottom_at": "zone-boundary point k = (0.5, 0, 0.5)", "distance_to_the_next_conduction_band_eV": 1.67, "hole_mass_mₑ": 0.84, "hole_masses_by_direction_mₑ": {"in the ab plane": 0.83, "along c": 0.87}, "hole_density_of_states_mass_mₑ": 2.7, "effective_density_of_valence_states_at_300_K_per_cm3": 1.1e+20, "valence_top_at": "zone-boundary point k = (0, 0.5, 1)", "distance_to_the_next_valence_band_eV": 1.74}, "structure": {"cell": {"a": 7.605, "c": 17.787}, "sites": [["Rb", "6c", 0, 0, 0.2463], ["Cd", "3a", 0, 0, 0], ["Sn", "3b", 0, 0, 0.5], ["Cl", "18f", 0.014, 0.4388, 0.749]], "relaxed_in": "r²SCAN+rVV10", "starting_structure": "a calculated one from the Alexandria database"}, "ground_state": {"method": "r²SCAN+rVV10", "program": "dft", "energy_above_hull_meV_per_atom": 33, "magnetic_order": "none"}, "run_times": {"this_property": ["r²SCAN+rVV10 single point with band energies (10 atoms, 3×3×3 k-mesh, bands at 40 k-points): 15 s on 4 vCPUs (Intel Xeon).", "r²SCAN+rVV10 single point with band energies, 5 runs (10 atoms, 3×3×3 k-mesh): from 5 s (bands at 260 k-points) to 14 s (bands at 320 k-points) on 16 vCPUs, summing to 45 s.", "BoltzTraP2, band interpolation and Boltzmann transport (10 atoms, 2 bands, 790 irreducible k-points): 20 s on 4 vCPUs (AMD EPYC).", "Together these used 14 vCPU-minutes."]}}